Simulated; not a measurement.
{"formula": "CeCdI6", "space_group": "P-31m", "property": "effective masses", "method": {"name": "r²SCAN+rVV10 without spin–orbit coupling or phonons, as the bare bands' conductivity masses, averaged over each edge's carriers at 300 K", "program": "The DFT code and BoltzTraP2 26.3.1"}, "notes": ["A carrier's mass is the harmonic mean over directions.", "The distance to the next band is the least at one k-point, among the states within 0.1 eV of the edge.", "A density-of-states mass gives the effective density of states at 300 K, and can lie under the conductivity mass where a band isn't parabolic.", "Spin–orbit coupling on its heavy atoms can change the masses markedly.", "Values are capped at 50 mₑ. A heavier mass is only rough, and the interpolation's noise can make it far too light.", "Coordinates of k are in the reciprocal axes of the conventional cell.", "The remaining notes are on the crystal's structure and ground state.", "r²SCAN leaves the 4f electron of trivalent Ce at the Fermi level, which can make an insulator a metal. A partly filled 4f shell has several states in r²SCAN, and a calculation can end in one that is up to 0.1 eV per atom above the lowest."], "caution": "Some of these results are doubtful; see the notes after them.", "structure": {"cell": {"a": 7.285, "c": 7.203}, "sites": [["Ce", "1a", 0, 0, 0], ["Cd", "1b", 0, 0, 0.5], ["I", "6k", 0.3311, 0, 0.2532]], "relaxed_in": "r²SCAN+rVV10", "starting_structure": "a calculated one from the Alexandria database"}, "values": {"electron_mass_mₑ": "over 50", "electron_masses_by_direction_mₑ": {"in the ab plane": "over 50", "along c": "over 50"}, "electron_density_of_states_mass_mₑ": 31, "effective_density_of_conduction_states_at_300_K_per_cm3": 4.4e+21, "conduction_bottom_at": "near k = (0.33, 0.33, 0.26)", "distance_to_the_next_conduction_band_eV": 0.11, "hole_mass_mₑ": 1.3, "hole_masses_by_direction_mₑ": {"in the ab plane": 1.2, "along c": 1.7}, "hole_density_of_states_mass_mₑ": 2.0, "effective_density_of_valence_states_at_300_K_per_cm3": 6.9e+19, "valence_top_at": "near k = (0.67, −0.33, 0.01)", "distance_to_the_next_valence_band_eV": 0.25}, "ground_state": {"method": "r²SCAN+rVV10", "program": "dft", "energy_above_hull_meV_per_atom": 62, "magnetic_order": "none"}, "notes_on_the_results": {"notes": ["The conduction band comes within 0.02 eV of its bottom at a point near k = (0.67, −0.33, 0.01) too.", "Electrons, whose edge lies at a point near k = (0.33, 0.33, 0.26): 400 mₑ in the ab plane and 3500 along c, with a harmonic mean of 570. Their band comes within 0.02 eV of that edge at a point near k = (0.67, −0.33, 0.01), where the gap counts as direct. Their density-of-states mass, with all bands and valleys, is 31.3 mₑ. At the edge's own wavevector, the next band lies 0.20 eV higher. Among the states within 0.1 eV of the edge, that vertical distance falls to about 0.11 eV.", "HSE06 puts the conduction bottom at M, so the electrons' masses may differ from these.", "With spin–orbit coupling the conduction bottom is at Γ, so the electrons' masses may differ from these.", "The gap of these bands, 0.74 eV, is well under HSE06's with spin–orbit coupling, 1.43, so their edges may be other states than the real ones, or have other shapes.", "The conduction band may be cerium's 4f, which r²SCAN misplaces.", "The remaining notes are on the crystal's structure and ground state.", "The crystal's relaxation began in space group C2/m with 8 atoms in the primitive cell, and ended within 0.03 Å of the higher symmetry of space group P-31m.", "At its size, the gap in r²SCAN+rVV10 is typically 20 to 40% too narrow, by our tests, and can be under half the real one.", "Its Ce comes out tetravalent, with no moment, which is doubtful in a compound without N, O, F or Cl: in our tests Ce was trivalent in all 30 such compounds that had a gap and a measured structure, though most of their formulas ask for that. So the real crystal, if it exists, may have moments on Ce, and then a narrower gap or none, whatever the method's usual error."], "on_the_method": {"known_error": "We have no test on bands as narrow as its electrons', whose masses depend strongly on the functional, and whose real carriers often hop as small polarons."}}, "run_times": {"this_property": ["r²SCAN+rVV10 single point with band energies, 5 runs (8 atoms, 72 k-points): from 8 s (bands at 55 k-points) to 20 s (bands at 320 k-points) on 16 vCPUs (AMD EPYC), summing to 72 s.", "r²SCAN+rVV10 single point with band energies (8 atoms, 72 k-points, bands at 2 k-points): 17 s on 4 vCPUs (Intel Xeon).", "BoltzTraP2, band interpolation and Boltzmann transport (8 atoms, 11 bands, 569 irreducible k-points): 13 s on 4 vCPUs (AMD EPYC).", "Together these used 21 vCPU-minutes."]}}